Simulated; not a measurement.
{"formula": "Zr2TaC3", "space_group": "I4/mmm", "property": "Bader charges", "method": {"name": "r²SCAN, with Bader's analysis of the density", "program": "our DFT code", "known_error": "In our tests on over 100 crystals, our DFT code's and VASP's mean charges of an element differed by 0.01 e in the median, and by about 0.3 e at most, in perchlorates, where our DFT code's match a calculation with all the electrons."}, "notes": ["A Bader charge is not an oxidation state: in a salt it's usually smaller, and in an alloy it also counts how the atoms share the space.", "Our own script averages the atoms' charges, and gives any maximum of the density on a bond between two like atoms of a non-metal or metalloid to those atoms.", "Electrons between the atoms, as in an electride, count as an atom's unless the density has a maximum there.", "The values leave out spin–orbit coupling."], "structure": {"cell": {"a": 3.271, "c": 13.836}, "sites": [["Zr", "4e", 0, 0, 0.3345], ["Ta", "2a", 0, 0, 0], ["C", "2b", 0, 0, 0.5], ["C", "4e", 0, 0, 0.1614]], "relaxed_in": "r²SCAN", "starting_structure": "a calculated one from the Alexandria database"}, "values": {"mean_charges_e": {"Zr": 1.99, "Ta": 2.03, "C": -2.0}, "mean_basin_volumes_Å3": {"Zr": 11.1, "Ta": 11.5, "C": 13.4}}, "ground_state": {"method": "r²SCAN", "program": "our DFT code", "energy_above_hull_meV_per_atom": 30, "magnetic_order": "none"}, "notes_on_the_results": {"notes": ["The remaining notes are on the crystal's structure and ground state.", "The crystal lies 30 meV per atom above another structure of this formula, one from our own calculations in space group C2/m."]}, "run_times": {"this_property": ["Our DFT code, r²SCAN single point with Bader charges (6 atoms, 1,125 k-points): 15 s on 4 vCPUs (AMD EPYC)."]}}